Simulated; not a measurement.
{"title": "Later ligand exchange, on hydroxylated MgO(111), with 13.1 bridging OH per nm²: first Mg(EtCp)₂ binds at O–H and loses EtCp as EtCpH; and in this step the grafted group loses EtCp as EtCpH to another O–H", "sort": "later ligand exchange", "process": "Steps of this sort occur in a precursor's half-cycle of atomic layer deposition. These molecules and this surface are one of many combinations that were calculated for comparison, and need not be a working process.", "equation": "O–H* + O–Mg(EtCp)* → (O)₂Mg* + EtCpH", "notation": "A star marks what is bound to the surface. The atoms before a grafted atom count the surface's hydrogens that its ligands have taken, and it may be bonded to more. EtCp is ethylcyclopentadienyl.", "surface": "hydroxylated MgO(111), with 13.1 bridging OH per nm², carrying the product of O–H* + Mg(EtCp)₂ → O–Mg(EtCp)* + EtCpH. Its Mg atom is bonded to one O and two OH of the face's own", "molecules": ["Mg(EtCp)₂, bis(ethylcyclopentadienyl)magnesium", "EtCpH, 1-ethylcyclopentadiene"], "series": [{"series": "on several surfaces: first Mg(EtCp)₂ binds at X–H and loses EtCp as EtCpH; and in this step the grafted group loses EtCp as EtCpH to another X–H", "what_changes": "the surface", "here": "hydroxylated MgO(111), with 13.1 bridging OH per nm²"}, {"series": "on hydroxylated MgO(111), with 13.1 bridging OH per nm²: first MgL₂ binds at O–H and loses L as HL; and in this step the grafted group loses L as HL to another O–H", "what_changes": "the ligand L", "here": "EtCp"}, {"series": "on hydroxylated MgO(111), with 13.1 bridging OH per nm²: Mg(EtCp)₂ loses one EtCp after another, the first as it arrives from the gas", "what_changes": "the number of ligands already lost", "here": 1}], "method": {"slab": "The slab was cut from the bulk crystal, with 3 layers of Mg, of which the lowest is held. Both its outer planes are of OH. The cell has r²SCAN+rVV10's own lattice constants. For this record DFT relaxed all but the 36 held atoms of the slab's 124 (Mg₃₇C₇H₃₂O₄₈), in a periodic cell of 10.28 by 10.28 Å at 120° (0.91 nm²) that is 25 Å high. Any DFT that went into making the slab beforehand, as for its lattice constants, was done in our DFT code, another plane-wave PAW code.", "dft": "Plane-wave PAW DFT in VASP 6.6.1, with a cutoff of 500 eV, the Γ point alone, Gaussian smearing of 0.01 eV and a dipole correction. Each gas is one molecule in a box, at the same cutoff. The PAW datasets are VASP's C_GW_new, H_GW, Mg and O_GW_new, whose projectors are applied in real space on slabs. Structures were converged on r²SCAN+rVV10's own forces, to 0.03 eV/Å unless a doubt says otherwise, by our optimiser, in which a learned potential only chooses the next point. Each energy is then a single point from a fresh start, with its total moment held at a whole number. Where a closed shell on a slab had orbitals that polarise easily, or a narrow gap, a start with opposed moments was tried too, and a triplet if that won, if the gap was narrow or, in r²SCAN+rVV10, if one atom had filled and empty levels close together. A molecule with a small gap was tried at other total moments. Other methods began from r²SCAN+rVV10's moments, and on a slab kept an open shell's total. The lowest state is given, and that search can miss a lower one. The values in HSE06-D3(BJ), rev-vdW-DF2 and RPBE are such single points on r²SCAN+rVV10's structures, and not those methods' own minima or saddles. RPBE has no dispersion term, so can put a state that dispersion binds, as it does a large adsorbed molecule, far too high. Short launches in RPBE start each run, seed its spins, and print the charges of r²SCAN+rVV10's orbitals, which they then hold still. Their energies and forces, of which VASP can warn, aren't used.", "search": "Paths were searched with the potential PET-MAD (PET-MAD-S 1.6, learned from r²SCAN without spin), with D3(BJ) added. From 18 choices of reacting atoms it relaxed 224 poses with the bonds half made, tried to climb from 32 of them to saddles, and drove the bonds from 20 other starts, and found 51 paths, repeats included. The choices were of these sorts: at an OH bonded to four Mg, with that group's own hydrogen; at an OH bonded to three Mg, with that group's own hydrogen; at an OH bonded to four Mg, with the proton of a neighbour, an OH bonded to three Mg; at an OH bonded to three Mg, with the proton of a neighbour, an OH bonded to three Mg; at an OH bonded to four Mg, with the proton of a neighbour, an OH bonded to four Mg. A second learned potential made 192 further searches for saddles. 2 of the lowest paths were then tried in DFT. The record gives one that runs downhill from the gas if there is one, and otherwise the lowest, preferring those without side reactions. A lower path, or another reaction altogether, may exist."}, "known_errors": ["This sort of step missed our check against measurements. Against 4 measured apparent activation energies, of silanes with silica's OH and of water with Al–CH₃, with zero-point terms added, r²SCAN+rVV10 was off by 0.27 eV on average (31% of their mean size), and too low in 2. On the same structures the error was 0.26 eV (30%) in HSE06-D3(BJ), 0.28 eV (33%) in rev-vdW-DF2, 0.48 eV (56%) in RPBE. Of 5 differences over 0.3 eV between those cases, r²SCAN+rVV10 had the right sign in 3, and was off by 0.45 eV (55%) on average. One reference was measured in supercritical CO₂, and one is our slope through two measured rates. No barrier of a metal precursor, or on a nitride, was checked. As a rough test of energies, one molecule's ligand exchanges in r²SCAN+rVV10 released this share of a whole cycle's measured heat, which includes the film's condensation: 72% for Al₂O₃. These checks, and any counts of repeated searches, are from calculations in our DFT code, another code. On our DFT code's structures for 81 cases, VASP's barriers and energies differed from that code's by a mean 0.016 eV in r²SCAN+rVV10 (1.4% of their mean size), by 0.009 eV or less in HSE06-D3(BJ) and RPBE (under 1%), and by 0.031 eV in rev-vdW-DF2 (3%). In the 38 quickest of 64 cases that were repeated whole, r²SCAN+rVV10's values differed by a median 0.013 eV (1%). But three of those searches ended with another path or site, and had values up to fourfold, or 1.5 eV, apart.", "In 97 random steps of this kind, searched with one potential, a second search with twice the tries found a path more than 0.1 eV lower, or one with no barrier, in 16, where barriers averaged 0.9 eV. Three slower ones hadn't ended, and neither search can find a mechanism that wasn't among its routes.", "In our DFT code, a finer k-mesh moved barriers and reaction energies by under 0.01 eV on average (under 1%), and by 0.17 eV at most.", "Energies are electronic ones, extrapolated to no smearing, with no zero-point, thermal or entropy terms and no spin–orbit coupling. They hold for this slab and coverage, and the slab's size wasn't varied for this case."], "reacting_bonds": {"site_and_mechanism": "at an OH bonded to four Mg, with that group's own hydrogen", "bonds_to_form": ["H102–C109"], "bonds_to_break": ["O90–H102"], "bonds_free_to_break_or_stay": ["Mg108–C109", "Mg108–C110", "Mg108–C113", "Mg108–C114", "Mg108–C115"]}, "outcome": "No saddle was found. The atoms were dragged into the product's bonding, and fell out of it when they were let go. So as far as it was followed, the step needs only the rise to the products apart. The rest of the way to the gas wasn't calculated.", "values": [{"quantity": "rise with no saddle", "definition": "The energy of the products apart less that of the surface before the step. r²SCAN+rVV10 found no saddle on the way. The other methods didn't test for one.", "eV": {"r²SCAN+rVV10": 2.81, "HSE06-D3(BJ)": 2.96, "rev-vdW-DF2": 2.49, "RPBE": 1.63}, "agreement": "The slab's 3 methods with dispersion span 0.47 eV, or 17% of r²SCAN+rVV10's value."}, {"quantity": "reaction energy", "definition": "The energy of the products apart less that of the surface before the step. It's negative where the step releases energy. The surface after was relaxed from this path's end, and may not be in its lowest form.", "eV": {"r²SCAN+rVV10": 2.81, "HSE06-D3(BJ)": 2.96, "rev-vdW-DF2": 2.49, "RPBE": 1.63}, "agreement": "The slab's 3 methods with dispersion agree on the sign, and span 0.47 eV, or 17% of r²SCAN+rVV10's value. RPBE, without dispersion, has the same sign as r²SCAN+rVV10."}], "notes": ["A separate search over sites and conformers found no product of this equation alone that lies more than 0.05 eV below this path's.", "HSE06-D3(BJ)'s exact exchange is on VASP's coarser grid (PRECFOCK = Fast). "], "states": {"about": "All of these are r²SCAN+rVV10's, unless a key names another method. An atom's number is its place in the cell, and a bonded neighbour is any atom within about 1.3 times the sum of the covalent radii, which at a saddle can be a mere contact. Energies count from the surface before the step, with any arriving gas far away. A slab's gap and edges are those of the whole thin slab at its k-points, surface states and underside included, so they aren't the material's own. Where a molecule has no bound empty level, its LUMO is a state of its box. The dipole is the whole cell's, and is positive where its positive end is on top. Bader's charges are from VASP's smooth valence density, in basins that critic2 found, and in tests lay up to 0.23 e from those of our DFT code (about 6% of Si's, and 10% of H's). Bader's charges are left out where their basins were doubtful, and on a slab with covalent bonds between like atoms, where their signs can mislead. Hirshfeld's are on another scale, and are usually several times smaller. ", "in_order": [{"state": "the surface before the step", "is": "a minimum", "energy_eV": 0.0, "lengths_Å": {"H102–C109": 3.42, "O90–H102": 0.96, "Mg108–C109": 2.38, "Mg108–C110": 2.39, "Mg108–C113": 2.44, "Mg108–C114": 2.49, "Mg108–C115": 2.45}, "bonded_neighbours_Å": {"O90": "H102 0.96, Mg108 2.07, Mg76 2.08, Mg79 2.13, Mg78 2.17", "H102": "O90 0.96", "Mg108": "O91 1.89, O90 2.07, O88 2.07, C109 2.38, C110 2.39, C113 2.44, C115 2.45, C114 2.49", "C109": "H116 1.08, C115 1.42, C110 1.42, Mg108 2.38", "C110": "C113 1.42, C109 1.42, C111 1.50, Mg108 2.39", "C113": "H122 1.08, C110 1.42, C114 1.42, Mg108 2.44", "C114": "H123 1.08, C115 1.41, C113 1.42, Mg108 2.49", "C115": "H124 1.08, C114 1.41, C109 1.42, Mg108 2.45"}, "bader_charges_e": {"O90": -1.48, "H102": 0.61, "Mg108": 1.66, "C109": -0.24, "C110": -0.15, "C113": -0.2, "C114": -0.17, "C115": -0.15}, "hirshfeld_charges_e": {"O90": -0.27, "H102": 0.13, "Mg108": 0.41, "C109": -0.1, "C110": -0.04, "C113": -0.1, "C114": -0.1, "C115": -0.1}, "gap_eV": {"r²SCAN+rVV10": 2.96, "HSE06-D3(BJ)": 3.25}, "band_edges_from_the_vacuum_eV": {"r²SCAN+rVV10": {"highest_filled": -5.17, "lowest_empty": -2.21}, "HSE06-D3(BJ)": {"highest_filled": -5.64, "lowest_empty": -2.39}}, "dipole_e_Å": -0.83}, {"state": "the path's start", "is": "a minimum", "energy_eV": 0.03, "lengths_Å": {"H102–C109": 2.59, "O90–H102": 0.96, "Mg108–C109": 2.48, "Mg108–C110": 2.42, "Mg108–C113": 2.37, "Mg108–C114": 2.41, "Mg108–C115": 2.49}}, {"state": "the path's end", "is": "no minimum, but the point to which the atoms were dragged", "energy_eV": 2.62, "lengths_Å": {"H102–C109": 1.1, "O90–H102": 4.19, "Mg108–C109": 4.77, "Mg108–C110": 4.86, "Mg108–C113": 4.86, "Mg108–C114": 4.78, "Mg108–C115": 4.72}}, {"state": "the surface after the step", "is": "a minimum", "bonded_neighbours_Å": {"O90": "Mg108 1.85, Mg78 1.99, Mg76 2.03, Mg79 2.06", "Mg108": "O91 1.85, O90 1.85, O88 1.95"}, "bader_charges_e": {"O90": -1.62, "Mg108": 1.62}, "hirshfeld_charges_e": {"O90": -0.47, "Mg108": 0.57}, "gap_eV": {"r²SCAN+rVV10": 2.79, "HSE06-D3(BJ)": 3.46}, "band_edges_from_the_vacuum_eV": {"r²SCAN+rVV10": {"highest_filled": -3.78, "lowest_empty": -0.99}, "HSE06-D3(BJ)": {"highest_filled": -4.5, "lowest_empty": -1.03}}, "dipole_e_Å": -0.01}, {"state": "the leaving gas", "is": "a molecule of C₇H₁₀", "lengths_Å": {"H102–C109": 1.1}, "bonded_neighbours_Å": {"H102": "C109 1.10", "C109": "H116 1.10, H102 1.10, C115 1.50, C110 1.50", "C110": "C113 1.35, C111 1.49, C109 1.50", "C113": "H122 1.08, C110 1.35, C114 1.46", "C114": "H123 1.08, C115 1.35, C113 1.46", "C115": "H124 1.08, C114 1.35, C109 1.50"}, "hirshfeld_charges_e": {"H102": 0.05, "C109": -0.07, "C110": 0.0, "C113": -0.07, "C114": -0.06, "C115": -0.06}, "homo_lumo_gap_eV": {"r²SCAN+rVV10": 3.96, "HSE06-D3(BJ)": 4.77}}]}, "structures": {"about": "Positions in Å of the reacting groups and the atoms that hold them, with the vacuum along +z. The slab is periodic in its plane, so two bonded atoms may be printed a cell apart. The minima and saddles are r²SCAN+rVV10's.", "the path's start": "Mg76 1.69 2.94 12.82; Mg78 4.29 1.50 12.83; Mg79 4.30 4.49 12.85; O90 3.36 3.01 14.05; H102 3.40 2.35 14.75; Mg108 2.64 4.60 15.19; C109 2.62 3.05 17.12; C110 3.67 3.99 17.29; C111 5.13 3.66 17.36; C112 6.04 4.88 17.44; C113 3.06 5.27 17.42; C114 1.65 5.11 17.33; C115 1.38 3.74 17.15; H116 2.74 1.98 17.03; H117 5.32 3.02 18.22; H118 5.41 3.06 16.48; H119 5.84 5.45 18.36; H120 5.87 5.56 16.60; H121 7.09 4.59 17.45; H122 3.58 6.20 17.57; H123 0.92 5.90 17.42; H124 0.40 3.28 17.07", "the surface after the step": "Mg76 1.76 2.90 12.81; Mg78 4.26 1.55 12.93; Mg79 4.30 4.44 12.84; O90 3.40 2.99 14.00; Mg108 2.67 4.42 14.93"}, "run_times": ["search for the lowest product with the learned potential PET-MAD and D3(BJ), 2 runs (124 to 141 atoms): 425 to 591 s each on 16 vCPUs (AMD EPYC).", "first guesses at the step's saddles with the learned potential PET-MAD and D3(BJ), 2 runs (124 to 141 atoms): 520 to 691 s each on 16 vCPUs (AMD EPYC, Intel Xeon).", "relaxations with a learned potential, and not DFT, 2 runs (107 to 124 atoms): 11 to 61 s each on one shared H100.", "checks of the proposed structures with the learned potential PET-MAD and D3(BJ), 3 runs (124 to 141 atoms): 74 to 105 s each on 8 vCPUs (AMD EPYC, Intel Xeon).", "r²SCAN+rVV10 relaxation in VASP, with the learned potential PET-MAD choosing the steps (108 atoms): 342 s on 16 vCPUs (Intel Xeon).", "r²SCAN+rVV10 single point in VASP, after a rough start in RPBE, 11 runs (107 to 124 atoms): 169 to 1,063 s each on 32 vCPUs (AMD EPYC, Intel Xeon).", "r²SCAN+rVV10 relaxation of a molecule in VASP, with the learned potential PET-MAD choosing the steps, 5 runs (17 to 33 atoms): 253 to 2,518 s each on 8 vCPUs (AMD EPYC, Intel Xeon).", "r²SCAN+rVV10 single point of a molecule in VASP, after a rough start in RPBE, 3 runs (17 to 33 atoms): 286 to 469 s each on 8 vCPUs (AMD EPYC, Intel Xeon).", "r²SCAN+rVV10 relaxation in VASP, with the learned potential PET-MAD choosing the steps, 8 runs (107 to 124 atoms): 165 to 1,265 s each on 32 vCPUs (AMD EPYC, Intel Xeon).", "search for the step's paths with the learned potential PET-MAD and D3(BJ) (124 atoms): 4,157 s on 16 vCPUs (AMD EPYC).", "searches for saddles and their ends with a learned potential, and not DFT, 3 runs (124 atoms): 34 to 291 s each on one shared H100.", "turning groups about their bonds, with no energies: 4 s on 4 vCPUs (AMD EPYC).", "r²SCAN+rVV10 search for saddles and their ends in VASP, with the learned potential PET-MAD choosing the steps (124 atoms): 11,005 s on 32 vCPUs (AMD EPYC).", "rev-vdW-DF2 single point of a molecule in VASP, after a rough start in RPBE (17 atoms): 195 s on 8 vCPUs (AMD EPYC).", "RPBE single point of a molecule in VASP, after a rough start in RPBE (17 atoms): 146 s on 8 vCPUs (Intel Xeon).", "HSE06-D3(BJ) single point of a molecule in VASP, after a rough start in RPBE (17 atoms): 60 s on 8 vCPUs (AMD EPYC).", "rev-vdW-DF2 single point in VASP, after a rough start in RPBE, 2 runs (107 to 124 atoms): 140 to 157 s each on 16 vCPUs (AMD EPYC).", "RPBE single point in VASP, after a rough start in RPBE, 2 runs (107 to 124 atoms): 107 to 117 s each on 16 vCPUs (Intel Xeon).", "HSE06-D3(BJ) single point in VASP, after a rough start in RPBE, 2 runs (107 to 124 atoms): 221 to 224 s each on 32 vCPUs (AMD EPYC).", "r²SCAN+rVV10 force constants by finite differences in VASP, 2 runs (107 to 124 atoms): 1,975 to 7,920 s each on 32 vCPUs (AMD EPYC).", "r²SCAN+rVV10 force constants by finite differences in VASP (17 atoms): 3,852 s on 8 vCPUs (AMD EPYC)."]}